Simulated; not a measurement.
{"material": "amorphous Ti₀.₈Sc₀.₂O₁.₃₈N₀.₃₅ on GaN", "family": "amorphous insulators on GaN and silicon carbide", "design": {"channel": "GaN", "host": "Ti", "guest": "Sc", "share": 0.2, "nitrogen": 0.2}, "what": "one periodic stack of amorphous Ti₀.₈Sc₀.₂O₁.₃₈N₀.₃₅ and GaN(0001), with two interfaces", "formula": "Ga120Sc8Ti33H18N136O63", "method": "Quenched from the melt with the learned potential PET-MAD, and partly relaxed in r²SCAN with the channel's inner planes held. The barriers use this stack's line-up, HSE06 edges for the channel, and dielectric-dependent PBE0 edges for the vibrating glass. The channel is two mirrored halves, whose backs are capped with hydrogen and face each other across a gap.", "check_against_measurements": {"summary": "Barriers for holes were compared with 18 photoemission values from three groups, mostly of simple oxides on GaN. A change of insulator within one group's values was 0.63 eV off, against 1.03 eV for predicting no change, but among the metal oxides alone it was hardly better than predicting no change. Barriers for electrons failed the same check (1.6 eV off, no better than no change), and oxynitrides, the interface's own dipole and the other properties are unchecked.", "properties": {"barrier for holes": {"bar": "missed, with an error in a change of 0.63 eV, where 0.5 was allowed and predicting no change gives 1.03", "least_change_taken_as_resolved": "0.65 eV"}}, "failed": {"barrier for electrons": "an error in a change of 1.63 eV, against a bar of 0.50 and 1.60 for predicting no change"}}, "known_limit": "Against 12 measured cases on GaN and SiC, ten of this method's conduction edges were within about 0.8 eV, as often high as low. MgO's was about 3 eV too low, and that of an oxide of Al and Ti 1.5 eV too high. So a change in the barrier for electrons between insulators was no better than predicting none.", "caveats": ["By our own rule, a cell is partly crystallised if its cations' strongest Bragg peak is over half a perfect crystal's. Glassy ones have 0.15 to 0.4 of it, and some lie between.", "The hybrid's gaps of these glasses can miss those of real films by about 2 eV either way. Silica's is 9.9 eV against a measured 8.9 (Afanas'ev and Stesmans, 2000), and MgO's barriers on GaN are 2.3 eV for holes and 0.1 for electrons, against a measured 1.2 and 2.8 (Supardan and colleagues, 2019)."], "against_photoemission": "This very pair wasn't compared. In the check's TiO₂ on GaN, the insulator's conduction edge over the channel's valence edge is 0.53 eV above one group's measured value, and the barrier for holes is 0.34 eV above one group's measured value. Nitrogen moves the valence edge, and this design may miss by another amount.", "quench_ps": 14.1, "partly_crystallised": false, "strongest_bragg_peak_of_the_cations": 0.323, "barriers_ev": {"electrons": 0.024, "holes": 0.344}, "r2scan_gap_at_one_k_point_ev": 2.154, "largest_force_left_ev_angstrom": 0.086, "structure_from_learned_potential": {"lattice_angstrom": [[9.567, 5.524, 0.0], [-9.567, 5.524, 0.0], [0.0, 0.0, 43.94]], "sites_fractional": [["Ga", 0.0011, 0.4959, 0.6393], ["Ga", 0.1655, 0.8347, 0.6393], ["Ga", 0.0015, 0.9977, 0.6381], ["Ga", 0.1662, 0.3321, 0.6371], ["Ga", 0.337, 0.6715, 0.6386], ["Ga", 0.3382, 0.1691, 0.6398], ["Ga", 0.5004, 0.5031, 0.6387], ["Ga", 0.6696, 0.8341, 0.6381], ["Ga", 0.5016, 0.0027, 0.6374], ["Ga", 0.6697, 0.3355, 0.6415], ["Ga", 0.8363, 0.6641, 0.6403], ["Ga", 0.8377, 0.166, 0.6376], ["N", 0.1671, 0.6666, 0.6253], ["N", 0.3327, 0.0011, 0.6238], ["N", 0.1694, 0.165, 0.6246], ["N", 0.3329, 0.5026, 0.6239], ["N", 0.503, 0.8366, 0.6234], ["N", 0.5041, 0.3371, 0.6248], ["N", 0.6706, 0.6659, 0.6247], ["N", 0.8359, 0.999, 0.623], ["N", 0.6703, 0.1693, 0.625], ["N", 0.8353, 0.4984, 0.6248], ["N", 0.9992, 0.8304, 0.624], ["N", 0.0014, 0.3327, 0.6227], ["Ga", 0.1665, 0.6665, 0.5801], ["Ga", 0.3328, 0.0002, 0.5795], ["Ga", 0.1673, 0.166, 0.5797], ["Ga", 0.3335, 0.5007, 0.5794], ["Ga", 0.5005, 0.8338, 0.5792], ["Ga", 0.501, 0.3339, 0.5802], ["Ga", 0.6677, 0.6664, 0.5799], ["Ga", 0.8337, 0.9998, 0.5791], ["Ga", 0.6674, 0.1677, 0.5799], ["Ga", 0.8333, 0.4996, 0.5802], ["Ga", 0.9995, 0.8324, 0.5796], ["Ga", 0.0001, 0.3335, 0.579], ["N", 0.0, 0.5, 0.5649], ["N", 0.1667, 0.8333, 0.5649], ["N", 0.0, 0.0, 0.5649], ["N", 0.1667, 0.3333, 0.5649], ["N", 0.3333, 0.6667, 0.5649], ["N", 0.3333, 0.1667, 0.5649], ["N", 0.5, 0.5, 0.5649], ["N", 0.6667, 0.8333, 0.5649], ["N", 0.5, 0.0, 0.5649], ["N", 0.6667, 0.3333, 0.5649], ["N", 0.8333, 0.6667, 0.5649], ["N", 0.8333, 0.1667, 0.5649], ["Ga", 0.0, 0.5, 0.5203], ["Ga", 0.1667, 0.8333, 0.5203], ["Ga", 0.0, 0.0, 0.5203], ["Ga", 0.1667, 0.3333, 0.5203], ["Ga", 0.3333, 0.6667, 0.5203], ["Ga", 0.3333, 0.1667, 0.5203], ["Ga", 0.5, 0.5, 0.5203], ["Ga", 0.6667, 0.8333, 0.5203], ["Ga", 0.5, 0.0, 0.5203], ["Ga", 0.6667, 0.3333, 0.5203], ["Ga", 0.8333, 0.6667, 0.5203], ["Ga", 0.8333, 0.1667, 0.5203], ["N", 0.1667, 0.6667, 0.5058], ["N", 0.3333, 1.0, 0.5058], ["N", 0.1667, 0.1667, 0.5058], ["N", 0.3333, 0.5, 0.5058], ["N", 0.5, 0.8333, 0.5058], ["N", 0.5, 0.3333, 0.5058], ["N", 0.6667, 0.6667, 0.5058], ["N", 0.8333, 1.0, 0.5058], ["N", 0.6667, 0.1667, 0.5058], ["N", 0.8333, 0.5, 0.5058], ["N", 0.0, 0.8333, 0.5058], ["N", 1.0, 0.3333, 0.5058], ["Ga", 0.1667, 0.6667, 0.4612], ["Ga", 0.3333, 1.0, 0.4612], ["Ga", 0.1667, 0.1667, 0.4612], ["Ga", 0.3333, 0.5, 0.4612], ["Ga", 0.5, 0.8333, 0.4612], ["Ga", 0.5, 0.3333, 0.4612], ["Ga", 0.6667, 0.6667, 0.4612], ["Ga", 0.8333, 1.0, 0.4612], ["Ga", 0.6667, 0.1667, 0.4612], ["Ga", 0.8333, 0.5, 0.4612], ["Ga", 0.0, 0.8333, 0.4612], ["Ga", 1.0, 0.3333, 0.4612], ["N", 0.0, 0.5, 0.4467], ["N", 0.1667, 0.8333, 0.4467], ["N", 0.0, 0.0, 0.4467], ["N", 0.1667, 0.3333, 0.4467], ["N", 0.3333, 0.6667, 0.4467], ["N", 0.3333, 0.1667, 0.4467], ["N", 0.5, 0.5, 0.4467], ["N", 0.6667, 0.8333, 0.4467], ["N", 0.5, 0.0, 0.4467], ["N", 0.6667, 0.3333, 0.4467], ["N", 0.8333, 0.6667, 0.4467], ["N", 0.8333, 0.1667, 0.4467], ["Ga", 0.0, 0.5, 0.4021], ["Ga", 0.1667, 0.8333, 0.4021], ["Ga", 0.0, 0.0, 0.4021], ["Ga", 0.1667, 0.3333, 0.4021], ["Ga", 0.3333, 0.6667, 0.4021], ["Ga", 0.3333, 0.1667, 0.4021], ["Ga", 0.5, 0.5, 0.4021], ["Ga", 0.6667, 0.8333, 0.4021], ["Ga", 0.5, 0.0, 0.4021], ["Ga", 0.6667, 0.3333, 0.4021], ["Ga", 0.8333, 0.6667, 0.4021], ["Ga", 0.8333, 0.1667, 0.4021], ["N", 0.1667, 0.6667, 0.3875], ["N", 0.3333, 1.0, 0.3875], ["N", 0.1667, 0.1667, 0.3875], ["N", 0.3333, 0.5, 0.3875], ["N", 0.5, 0.8333, 0.3875], ["N", 0.5, 0.3333, 0.3875], ["N", 0.6667, 0.6667, 0.3875], ["N", 0.8333, 1.0, 0.3875], ["N", 0.6667, 0.1667, 0.3875], ["N", 0.8333, 0.5, 0.3875], ["N", 0.0, 0.8333, 0.3875], ["N", 1.0, 0.3333, 0.3875], ["H", 0.3333, 1.0, 0.3643], ["H", 0.1667, 0.1667, 0.3643], ["H", 0.3333, 0.5, 0.3643], ["H", 0.5, 0.8333, 0.3643], ["H", 0.6667, 0.6667, 0.3643], ["H", 0.6667, 0.1667, 0.3643], ["H", 0.8333, 0.5, 0.3643], ["H", 0.0, 0.8333, 0.3643], ["H", 1.0, 0.3333, 0.3643], ["Ga", 0.9965, 0.4981, 0.0003], ["Ga", 0.1607, 0.8283, 0.9998], ["Ga", 0.9951, 0.9957, 0.9993], ["Ga", 0.159, 0.3292, 0.0018], ["Ga", 0.3292, 0.6633, 0.0009], ["Ga", 0.3268, 0.1656, 0.0007], ["Ga", 0.4942, 0.4973, 0.001], ["Ga", 0.6627, 0.8344, 0.9995], ["Ga", 0.4945, 0.9983, 0.0007], ["Ga", 0.6622, 0.3326, 0.9997], ["Ga", 0.8247, 0.664, 0.9965], ["Ga", 0.8264, 0.1641, 0.0001], ["N", 0.1623, 0.6633, 0.0154], ["N", 0.3283, 0.9982, 0.0147], ["N", 0.1594, 0.1618, 0.0151], ["N", 0.3278, 0.4965, 0.0152], ["N", 0.4962, 0.8323, 0.0142], ["N", 0.4951, 0.3302, 0.0151], ["N", 0.6605, 0.6667, 0.0142], ["N", 0.8296, 0.9999, 0.0144], ["N", 0.6611, 0.1659, 0.0144], ["N", 0.8303, 0.5008, 0.0134], ["N", 0.9933, 0.8272, 0.0138], ["N", 0.9918, 0.3303, 0.015], ["Ga", 0.1661, 0.6664, 0.0593], ["Ga", 0.3326, 0.9997, 0.059], ["Ga", 0.1656, 0.1654, 0.0592], ["Ga", 0.333, 0.4997, 0.0594], ["Ga", 0.5, 0.8332, 0.059], ["Ga", 0.4995, 0.3327, 0.0592], ["Ga", 0.6667, 0.667, 0.0586], ["Ga", 0.8332, 0.0001, 0.0588], ["Ga", 0.6662, 0.167, 0.059], ["Ga", 0.8333, 0.501, 0.0583], ["Ga", 0.9988, 0.832, 0.0583], ["Ga", 0.9987, 0.3331, 0.0593], ["N", 0.0, 0.5, 0.0737], ["N", 0.1667, 0.8333, 0.0737], ["N", 0.0, 0.0, 0.0737], ["N", 0.1667, 0.3333, 0.0737], ["N", 0.3333, 0.6667, 0.0737], ["N", 0.3333, 0.1667, 0.0737], ["N", 0.5, 0.5, 0.0737], ["N", 0.6667, 0.8333, 0.0737], ["N", 0.5, 0.0, 0.0737], ["N", 0.6667, 0.3333, 0.0737], ["N", 0.8333, 0.6667, 0.0737], ["N", 0.8333, 0.1667, 0.0737], ["Ga", 0.0, 0.5, 0.1182], ["Ga", 0.1667, 0.8333, 0.1182], ["Ga", 0.0, 0.0, 0.1182], ["Ga", 0.1667, 0.3333, 0.1182], ["Ga", 0.3333, 0.6667, 0.1182], ["Ga", 0.3333, 0.1667, 0.1182], ["Ga", 0.5, 0.5, 0.1182], ["Ga", 0.6667, 0.8333, 0.1182], ["Ga", 0.5, 0.0, 0.1182], ["Ga", 0.6667, 0.3333, 0.1182], ["Ga", 0.8333, 0.6667, 0.1182], ["Ga", 0.8333, 0.1667, 0.1182], ["N", 0.1667, 0.6667, 0.1328], ["N", 0.3333, 1.0, 0.1328], ["N", 0.1667, 0.1667, 0.1328], ["N", 0.3333, 0.5, 0.1328], ["N", 0.5, 0.8333, 0.1328], ["N", 0.5, 0.3333, 0.1328], ["N", 0.6667, 0.6667, 0.1328], ["N", 0.8333, 1.0, 0.1328], ["N", 0.6667, 0.1667, 0.1328], ["N", 0.8333, 0.5, 0.1328], ["N", 0.0, 0.8333, 0.1328], ["N", 1.0, 0.3333, 0.1328], ["Ga", 0.1667, 0.6667, 0.1773], ["Ga", 0.3333, 1.0, 0.1773], ["Ga", 0.1667, 0.1667, 0.1773], ["Ga", 0.3333, 0.5, 0.1773], ["Ga", 0.5, 0.8333, 0.1773], ["Ga", 0.5, 0.3333, 0.1773], ["Ga", 0.6667, 0.6667, 0.1773], ["Ga", 0.8333, 1.0, 0.1773], ["Ga", 0.6667, 0.1667, 0.1773], ["Ga", 0.8333, 0.5, 0.1773], ["Ga", 0.0, 0.8333, 0.1773], ["Ga", 1.0, 0.3333, 0.1773], ["N", 0.0, 0.5, 0.1919], ["N", 0.1667, 0.8333, 0.1919], ["N", 0.0, 0.0, 0.1919], ["N", 0.1667, 0.3333, 0.1919], ["N", 0.3333, 0.6667, 0.1919], ["N", 0.3333, 0.1667, 0.1919], ["N", 0.5, 0.5, 0.1919], ["N", 0.6667, 0.8333, 0.1919], ["N", 0.5, 0.0, 0.1919], ["N", 0.6667, 0.3333, 0.1919], ["N", 0.8333, 0.6667, 0.1919], ["N", 0.8333, 0.1667, 0.1919], ["Ga", 0.0, 0.5, 0.2364], ["Ga", 0.1667, 0.8333, 0.2364], ["Ga", 0.0, 0.0, 0.2364], ["Ga", 0.1667, 0.3333, 0.2364], ["Ga", 0.3333, 0.6667, 0.2364], ["Ga", 0.3333, 0.1667, 0.2364], ["Ga", 0.5, 0.5, 0.2364], ["Ga", 0.6667, 0.8333, 0.2364], ["Ga", 0.5, 0.0, 0.2364], ["Ga", 0.6667, 0.3333, 0.2364], ["Ga", 0.8333, 0.6667, 0.2364], ["Ga", 0.8333, 0.1667, 0.2364], ["N", 0.1667, 0.6667, 0.251], ["N", 0.3333, 1.0, 0.251], ["N", 0.1667, 0.1667, 0.251], ["N", 0.3333, 0.5, 0.251], ["N", 0.5, 0.8333, 0.251], ["N", 0.5, 0.3333, 0.251], ["N", 0.6667, 0.6667, 0.251], ["N", 0.8333, 1.0, 0.251], ["N", 0.6667, 0.1667, 0.251], ["N", 0.8333, 0.5, 0.251], ["N", 0.0, 0.8333, 0.251], ["N", 1.0, 0.3333, 0.251], ["H", 0.3333, 1.0, 0.2742], ["H", 0.1667, 0.1667, 0.2742], ["H", 0.3333, 0.5, 0.2742], ["H", 0.5, 0.8333, 0.2742], ["H", 0.6667, 0.6667, 0.2742], ["H", 0.6667, 0.1667, 0.2742], ["H", 0.8333, 0.5, 0.2742], ["H", 0.0, 0.8333, 0.2742], ["H", 1.0, 0.3333, 0.2742], ["Ti", 0.5797, 0.7036, 0.8159], ["Ti", 0.7236, 0.0506, 0.8156], ["Ti", 0.0239, 0.3849, 0.8033], ["O", 0.4939, 0.0071, 0.9574], ["O", 0.96, 0.9568, 0.9585], ["Ti", 0.0047, 0.8005, 0.7093], ["Ti", 0.7823, 0.6449, 0.8643], ["O", 0.8439, 0.5561, 0.8394], ["Ti", 0.7285, 0.8148, 0.7605], ["N", 0.6775, 0.6581, 0.7852], ["O", 0.8718, 0.3901, 0.7877], ["O", 0.3786, 0.0145, 0.7318], ["O", 0.9787, 0.72, 0.8869], ["O", 0.62, 0.3696, 0.7936], ["Ti", 0.0237, 0.1367, 0.7662], ["O", 0.0226, 0.4979, 0.9573], ["O", 0.37, 0.7192, 0.6814], ["N", 0.6699, 0.8349, 0.6811], ["O", 0.4736, 0.5244, 0.6801], ["O", 0.1479, 0.0784, 0.7886], ["O", 0.473, 0.274, 0.8453], ["Ti", 0.848, 0.9563, 0.8707], ["O", 0.7353, 0.7859, 0.8967], ["O", 0.4632, 0.9992, 0.8433], ["O", 0.1796, 0.1705, 0.7363], ["O", 0.1237, 0.9058, 0.744], ["O", 0.8852, 0.3621, 0.7297], ["O", 0.452, 0.3219, 0.9096], ["O", 0.6342, 0.8788, 0.7913], ["Ti", 0.3223, 0.8617, 0.6999], ["O", 0.6878, 0.5068, 0.8939], ["Ti", 0.5103, 0.6933, 0.7011], ["Ti", 0.7847, 0.1927, 0.8779], ["N", 0.4482, 0.53, 0.7377], ["Ti", 0.0083, 0.3182, 0.704], ["N", 0.5967, 0.603, 0.8506], ["Ti", 0.2989, 0.93, 0.8228], ["Ti", 0.5417, 0.45, 0.7582], ["O", 0.8809, 0.8349, 0.8442], ["Ti", 0.2651, 0.0811, 0.7534], ["O", 0.1933, 0.7584, 0.8457], ["Ti", 0.6576, 0.0223, 0.9331], ["O", 0.1654, 0.5936, 0.9006], ["O", 0.8937, 0.9505, 0.781], ["Sc", 0.2957, 0.2336, 0.8183], ["N", 0.6123, 0.1162, 0.9016], ["Sc", 0.4951, 0.93, 0.7595], ["N", 0.3082, 0.8246, 0.7916], ["O", 0.011, 0.7203, 0.7903], ["O", 0.1408, 0.3123, 0.9605], ["Sc", 0.9934, 0.3189, 0.9338], ["O", 0.6745, 0.8659, 0.9565], ["O", 0.4772, 0.0166, 0.6795], ["Sc", 0.016, 0.5668, 0.8684], ["Sc", 0.3207, 0.3426, 0.7064], ["Sc", 0.3058, 0.3457, 0.9326], ["N", 0.2897, 0.9616, 0.9005], ["Ti", 0.6288, 0.471, 0.9365], ["O", 0.5096, 0.8497, 0.9048], ["Ti", 0.5163, 0.1843, 0.7046], ["O", 0.6648, 0.3589, 0.958], ["O", 0.8786, 0.1157, 0.8503], ["N", 0.6728, 0.3372, 0.6857], ["O", 0.1676, 0.4008, 0.7325], ["O", 0.8079, 0.1679, 0.9573], ["Sc", 0.8167, 0.5378, 0.7898], ["Ti", 0.8102, 0.8273, 0.9385], ["Ti", 0.261, 0.6542, 0.82], ["O", 0.1582, 0.3236, 0.6791], ["O", 0.016, 0.9877, 0.8919], ["Ti", 0.5307, 0.7067, 0.8816], ["O", 0.3885, 0.3797, 0.7855], ["Ti", 0.7883, 0.2086, 0.7552], ["O", 0.8857, 0.1715, 0.7922], ["O", 0.5821, 0.8193, 0.7365], ["O", 0.2978, 0.7582, 0.7354], ["Ti", 0.3198, 0.9983, 0.9426], ["O", 0.4014, 0.6206, 0.7983], ["N", 0.6252, 0.1048, 0.7887], ["O", 0.3159, 0.6519, 0.9591], ["O", 0.8091, 0.0577, 0.905], ["O", 0.1657, 0.9828, 0.8397], ["N", 0.7707, 0.6555, 0.9543], ["O", 0.902, 0.3605, 0.8931], ["O", 0.1428, 0.3329, 0.9034], ["Ti", 0.2893, 0.4743, 0.7664], ["O", 0.2999, 0.3615, 0.8531], ["Ti", 0.8393, 0.978, 0.6993], ["O", 0.4771, 0.4673, 0.9593], ["Ti", 0.1784, 0.6576, 0.9402], ["O", 0.3836, 0.67, 0.8542], ["N", 0.1096, 0.4798, 0.8401], ["Ti", 0.4852, 0.4106, 0.8724], ["O", 0.7294, 0.4957, 0.742], ["O", 0.4538, 0.2744, 0.7358], ["N", 0.1845, 0.8244, 0.9569], ["O", 0.3691, 0.2012, 0.6817], ["O", 0.6357, 0.122, 0.731], ["Sc", 0.0004, 0.8842, 0.8059], ["Ti", 0.1473, 0.7067, 0.7628], ["O", 0.9854, 0.4543, 0.681], ["Ti", 0.4557, 0.9655, 0.885], ["N", 0.162, 0.8388, 0.683], ["Ti", 0.8264, 0.4805, 0.7082], ["O", 0.8442, 0.8348, 0.7274], ["O", 0.8726, 0.1538, 0.6789], ["O", 0.0017, 0.6513, 0.7301], ["O", 0.3043, 0.1465, 0.9583], ["N", 0.9018, 0.1307, 0.7345], ["O", 0.9811, 0.9652, 0.6805], ["N", 0.4154, 0.5348, 0.8994], ["N", 0.1533, 0.5521, 0.7816], ["O", 0.8628, 0.6479, 0.683], ["Ti", 0.571, 0.2137, 0.8142], ["O", 0.7136, 0.2074, 0.8407], ["Ti", 0.2443, 0.472, 0.8759], ["Ti", 0.1107, 0.9039, 0.8796], ["O", 0.661, 0.8767, 0.8472], ["O", 0.1394, 0.308, 0.7903], ["O", 0.3781, 0.1079, 0.7972]]}, "structure_after_r2scan": {"lattice_angstrom": [[9.567, 5.524, 0.0], [-9.567, 5.524, 0.0], [0.0, 0.0, 43.94]], "sites_fractional": [["Ga", 0.0031, 0.4969, 0.6396], ["Ga", 0.1679, 0.8365, 0.6393], ["Ga", 0.0034, 0.9988, 0.6377], ["Ga", 0.1683, 0.3334, 0.6372], ["Ga", 0.3389, 0.6726, 0.6385], ["Ga", 0.3403, 0.1706, 0.6397], ["Ga", 0.5024, 0.5048, 0.6387], ["Ga", 0.6714, 0.8352, 0.6377], ["Ga", 0.5036, 0.0039, 0.6372], ["Ga", 0.672, 0.3369, 0.6414], ["Ga", 0.8391, 0.6651, 0.6404], ["Ga", 0.8399, 0.1672, 0.6378], ["N", 0.169, 0.6678, 0.6254], ["N", 0.3351, 0.0027, 0.6237], ["N", 0.1715, 0.1664, 0.6245], ["N", 0.3348, 0.5039, 0.6238], ["N", 0.5046, 0.8375, 0.6233], ["N", 0.5062, 0.3387, 0.6248], ["N", 0.6731, 0.667, 0.6247], ["N", 0.8379, 0.0005, 0.6229], ["N", 0.6725, 0.1704, 0.6249], ["N", 0.8377, 0.4997, 0.6248], ["N", 0.0011, 0.8313, 0.6239], ["N", 0.0033, 0.3338, 0.6229], ["Ga", 0.1667, 0.6666, 0.5802], ["Ga", 0.333, 0.0004, 0.5796], ["Ga", 0.1676, 0.1664, 0.5797], ["Ga", 0.3336, 0.5008, 0.5795], ["Ga", 0.5006, 0.834, 0.5792], ["Ga", 0.5013, 0.3342, 0.5802], ["Ga", 0.6681, 0.6664, 0.5799], ["Ga", 0.8339, 0.0001, 0.5791], ["Ga", 0.6677, 0.1679, 0.58], ["Ga", 0.8335, 0.4998, 0.5803], ["Ga", 0.9997, 0.8324, 0.5796], ["Ga", 0.0003, 0.3337, 0.5791], ["N", 0.0, 0.5, 0.5649], ["N", 0.1667, 0.8333, 0.5649], ["N", 0.0, 0.0, 0.5649], ["N", 0.1667, 0.3333, 0.5649], ["N", 0.3333, 0.6667, 0.5649], ["N", 0.3333, 0.1667, 0.5649], ["N", 0.5, 0.5, 0.5649], ["N", 0.6667, 0.8333, 0.5649], ["N", 0.5, 0.0, 0.5649], ["N", 0.6667, 0.3333, 0.5649], ["N", 0.8333, 0.6667, 0.5649], ["N", 0.8333, 0.1667, 0.5649], ["Ga", 0.0, 0.5, 0.5203], ["Ga", 0.1667, 0.8333, 0.5203], ["Ga", 0.0, 0.0, 0.5203], ["Ga", 0.1667, 0.3333, 0.5203], ["Ga", 0.3333, 0.6667, 0.5203], ["Ga", 0.3333, 0.1667, 0.5203], ["Ga", 0.5, 0.5, 0.5203], ["Ga", 0.6667, 0.8333, 0.5203], ["Ga", 0.5, 0.0, 0.5203], ["Ga", 0.6667, 0.3333, 0.5203], ["Ga", 0.8333, 0.6667, 0.5203], ["Ga", 0.8333, 0.1667, 0.5203], ["N", 0.1667, 0.6667, 0.5058], ["N", 0.3333, 1.0, 0.5058], ["N", 0.1667, 0.1667, 0.5058], ["N", 0.3333, 0.5, 0.5058], ["N", 0.5, 0.8333, 0.5058], ["N", 0.5, 0.3333, 0.5058], ["N", 0.6667, 0.6667, 0.5058], ["N", 0.8333, 1.0, 0.5058], ["N", 0.6667, 0.1667, 0.5058], ["N", 0.8333, 0.5, 0.5058], ["N", 0.0, 0.8333, 0.5058], ["N", 1.0, 0.3333, 0.5058], ["Ga", 0.1667, 0.6667, 0.4612], ["Ga", 0.3333, 1.0, 0.4612], ["Ga", 0.1667, 0.1667, 0.4612], ["Ga", 0.3333, 0.5, 0.4612], ["Ga", 0.5, 0.8333, 0.4612], ["Ga", 0.5, 0.3333, 0.4612], ["Ga", 0.6667, 0.6667, 0.4612], ["Ga", 0.8333, 1.0, 0.4612], ["Ga", 0.6667, 0.1667, 0.4612], ["Ga", 0.8333, 0.5, 0.4612], ["Ga", 0.0, 0.8333, 0.4612], ["Ga", 1.0, 0.3333, 0.4612], ["N", 0.0, 0.5, 0.4467], ["N", 0.1667, 0.8333, 0.4467], ["N", 0.0, 0.0, 0.4467], ["N", 0.1667, 0.3333, 0.4467], ["N", 0.3333, 0.6667, 0.4467], ["N", 0.3333, 0.1667, 0.4467], ["N", 0.5, 0.5, 0.4467], ["N", 0.6667, 0.8333, 0.4467], ["N", 0.5, 0.0, 0.4467], ["N", 0.6667, 0.3333, 0.4467], ["N", 0.8333, 0.6667, 0.4467], ["N", 0.8333, 0.1667, 0.4467], ["Ga", 0.0, 0.5, 0.4021], ["Ga", 0.1667, 0.8333, 0.4021], ["Ga", 0.0, 0.0, 0.4021], ["Ga", 0.1667, 0.3333, 0.4021], ["Ga", 0.3333, 0.6667, 0.4021], ["Ga", 0.3333, 0.1667, 0.4021], ["Ga", 0.5, 0.5, 0.4021], ["Ga", 0.6667, 0.8333, 0.4021], ["Ga", 0.5, 0.0, 0.4021], ["Ga", 0.6667, 0.3333, 0.4021], ["Ga", 0.8333, 0.6667, 0.4021], ["Ga", 0.8333, 0.1667, 0.4021], ["N", 0.1667, 0.6667, 0.3875], ["N", 0.3333, 1.0, 0.3875], ["N", 0.1667, 0.1667, 0.3875], ["N", 0.3333, 0.5, 0.3875], ["N", 0.5, 0.8333, 0.3875], ["N", 0.5, 0.3333, 0.3875], ["N", 0.6667, 0.6667, 0.3875], ["N", 0.8333, 1.0, 0.3875], ["N", 0.6667, 0.1667, 0.3875], ["N", 0.8333, 0.5, 0.3875], ["N", 0.0, 0.8333, 0.3875], ["N", 1.0, 0.3333, 0.3875], ["H", 0.3333, 1.0, 0.3643], ["H", 0.1667, 0.1667, 0.3643], ["H", 0.3333, 0.5, 0.3643], ["H", 0.5, 0.8333, 0.3643], ["H", 0.6667, 0.6667, 0.3643], ["H", 0.6667, 0.1667, 0.3643], ["H", 0.8333, 0.5, 0.3643], ["H", 0.0, 0.8333, 0.3643], ["H", 1.0, 0.3333, 0.3643], ["Ga", 0.998, 0.4983, 1.0], ["Ga", 0.1628, 0.8293, 0.9994], ["Ga", 0.9954, 0.9953, 0.999], ["Ga", 0.1605, 0.3292, 0.0015], ["Ga", 0.3308, 0.6634, 0.0007], ["Ga", 0.328, 0.1659, 0.0005], ["Ga", 0.4958, 0.4979, 0.0009], ["Ga", 0.6636, 0.8352, 0.9994], ["Ga", 0.4968, 0.9994, 0.0006], ["Ga", 0.6634, 0.3333, 0.9994], ["Ga", 0.8256, 0.6641, 0.9968], ["Ga", 0.8281, 0.165, 0.0002], ["N", 0.1639, 0.6637, 0.015], ["N", 0.3301, 0.9989, 0.0145], ["N", 0.1603, 0.1616, 0.0148], ["N", 0.3292, 0.4965, 0.015], ["N", 0.4971, 0.8328, 0.0142], ["N", 0.4965, 0.3309, 0.0149], ["N", 0.6616, 0.6675, 0.0142], ["N", 0.8308, 0.0003, 0.0144], ["N", 0.6628, 0.1669, 0.0144], ["N", 0.8317, 0.5008, 0.0133], ["N", 0.995, 0.8277, 0.0136], ["N", 0.994, 0.3311, 0.0148], ["Ga", 0.1662, 0.6665, 0.0591], ["Ga", 0.3328, 0.9998, 0.0589], ["Ga", 0.1655, 0.1654, 0.0591], ["Ga", 0.3331, 0.4997, 0.0593], ["Ga", 0.5001, 0.8333, 0.0589], ["Ga", 0.4997, 0.3328, 0.0591], ["Ga", 0.6666, 0.6672, 0.0586], ["Ga", 0.8334, 0.0002, 0.0588], ["Ga", 0.6663, 0.1672, 0.0589], ["Ga", 0.8334, 0.501, 0.0583], ["Ga", 0.999, 0.8321, 0.0582], ["Ga", 0.999, 0.3332, 0.0592], ["N", 0.0, 0.5, 0.0737], ["N", 0.1667, 0.8333, 0.0737], ["N", 0.0, 0.0, 0.0737], ["N", 0.1667, 0.3333, 0.0737], ["N", 0.3333, 0.6667, 0.0737], ["N", 0.3333, 0.1667, 0.0737], ["N", 0.5, 0.5, 0.0737], ["N", 0.6667, 0.8333, 0.0737], ["N", 0.5, 0.0, 0.0737], ["N", 0.6667, 0.3333, 0.0737], ["N", 0.8333, 0.6667, 0.0737], ["N", 0.8333, 0.1667, 0.0737], ["Ga", 0.0, 0.5, 0.1182], ["Ga", 0.1667, 0.8333, 0.1182], ["Ga", 0.0, 0.0, 0.1182], ["Ga", 0.1667, 0.3333, 0.1182], ["Ga", 0.3333, 0.6667, 0.1182], ["Ga", 0.3333, 0.1667, 0.1182], ["Ga", 0.5, 0.5, 0.1182], ["Ga", 0.6667, 0.8333, 0.1182], ["Ga", 0.5, 0.0, 0.1182], ["Ga", 0.6667, 0.3333, 0.1182], ["Ga", 0.8333, 0.6667, 0.1182], ["Ga", 0.8333, 0.1667, 0.1182], ["N", 0.1667, 0.6667, 0.1328], ["N", 0.3333, 1.0, 0.1328], ["N", 0.1667, 0.1667, 0.1328], ["N", 0.3333, 0.5, 0.1328], ["N", 0.5, 0.8333, 0.1328], ["N", 0.5, 0.3333, 0.1328], ["N", 0.6667, 0.6667, 0.1328], ["N", 0.8333, 1.0, 0.1328], ["N", 0.6667, 0.1667, 0.1328], ["N", 0.8333, 0.5, 0.1328], ["N", 0.0, 0.8333, 0.1328], ["N", 1.0, 0.3333, 0.1328], ["Ga", 0.1667, 0.6667, 0.1773], ["Ga", 0.3333, 1.0, 0.1773], ["Ga", 0.1667, 0.1667, 0.1773], ["Ga", 0.3333, 0.5, 0.1773], ["Ga", 0.5, 0.8333, 0.1773], ["Ga", 0.5, 0.3333, 0.1773], ["Ga", 0.6667, 0.6667, 0.1773], ["Ga", 0.8333, 1.0, 0.1773], ["Ga", 0.6667, 0.1667, 0.1773], ["Ga", 0.8333, 0.5, 0.1773], ["Ga", 0.0, 0.8333, 0.1773], ["Ga", 1.0, 0.3333, 0.1773], ["N", 0.0, 0.5, 0.1919], ["N", 0.1667, 0.8333, 0.1919], ["N", 0.0, 0.0, 0.1919], ["N", 0.1667, 0.3333, 0.1919], ["N", 0.3333, 0.6667, 0.1919], ["N", 0.3333, 0.1667, 0.1919], ["N", 0.5, 0.5, 0.1919], ["N", 0.6667, 0.8333, 0.1919], ["N", 0.5, 0.0, 0.1919], ["N", 0.6667, 0.3333, 0.1919], ["N", 0.8333, 0.6667, 0.1919], ["N", 0.8333, 0.1667, 0.1919], ["Ga", 0.0, 0.5, 0.2364], ["Ga", 0.1667, 0.8333, 0.2364], ["Ga", 0.0, 0.0, 0.2364], ["Ga", 0.1667, 0.3333, 0.2364], ["Ga", 0.3333, 0.6667, 0.2364], ["Ga", 0.3333, 0.1667, 0.2364], ["Ga", 0.5, 0.5, 0.2364], ["Ga", 0.6667, 0.8333, 0.2364], ["Ga", 0.5, 0.0, 0.2364], ["Ga", 0.6667, 0.3333, 0.2364], ["Ga", 0.8333, 0.6667, 0.2364], ["Ga", 0.8333, 0.1667, 0.2364], ["N", 0.1667, 0.6667, 0.251], ["N", 0.3333, 1.0, 0.251], ["N", 0.1667, 0.1667, 0.251], ["N", 0.3333, 0.5, 0.251], ["N", 0.5, 0.8333, 0.251], ["N", 0.5, 0.3333, 0.251], ["N", 0.6667, 0.6667, 0.251], ["N", 0.8333, 1.0, 0.251], ["N", 0.6667, 0.1667, 0.251], ["N", 0.8333, 0.5, 0.251], ["N", 0.0, 0.8333, 0.251], ["N", 1.0, 0.3333, 0.251], ["H", 0.3333, 1.0, 0.2742], ["H", 0.1667, 0.1667, 0.2742], ["H", 0.3333, 0.5, 0.2742], ["H", 0.5, 0.8333, 0.2742], ["H", 0.6667, 0.6667, 0.2742], ["H", 0.6667, 0.1667, 0.2742], ["H", 0.8333, 0.5, 0.2742], ["H", 0.0, 0.8333, 0.2742], ["H", 1.0, 0.3333, 0.2742], ["Ti", 0.5888, 0.7109, 0.8156], ["Ti", 0.7342, 0.0572, 0.8163], ["Ti", 0.0334, 0.3912, 0.8035], ["O", 0.4996, 0.0103, 0.9574], ["O", 0.9621, 0.957, 0.958], ["Ti", 0.0091, 0.803, 0.7098], ["Ti", 0.7926, 0.6538, 0.8648], ["O", 0.8545, 0.5657, 0.8397], ["Ti", 0.7372, 0.8205, 0.7604], ["N", 0.6869, 0.6638, 0.7849], ["O", 0.8792, 0.394, 0.7881], ["O", 0.3862, 0.0179, 0.7316], ["O", 0.9892, 0.7297, 0.8868], ["O", 0.6281, 0.3738, 0.7934], ["Ti", 0.0331, 0.1431, 0.7667], ["O", 0.0253, 0.4978, 0.9571], ["O", 0.3751, 0.7233, 0.6808], ["N", 0.6742, 0.8385, 0.6806], ["O", 0.4771, 0.5292, 0.6798], ["O", 0.1576, 0.0848, 0.7885], ["O", 0.4826, 0.2823, 0.845], ["Ti", 0.8602, 0.9671, 0.871], ["O", 0.7467, 0.7959, 0.8967], ["O", 0.4728, 0.005, 0.8432], ["O", 0.1876, 0.1749, 0.7361], ["O", 0.1307, 0.9127, 0.7432], ["O", 0.8922, 0.3649, 0.7298], ["O", 0.4558, 0.3268, 0.9092], ["O", 0.6474, 0.8847, 0.791], ["Ti", 0.3272, 0.8653, 0.7], ["O", 0.6936, 0.5131, 0.894], ["Ti", 0.5156, 0.6986, 0.7008], ["Ti", 0.7943, 0.2017, 0.8779], ["N", 0.455, 0.5304, 0.7377], ["Ti", 0.015, 0.3213, 0.7045], ["N", 0.6076, 0.6124, 0.8506], ["Ti", 0.3085, 0.9344, 0.8228], ["Ti", 0.5504, 0.4514, 0.7579], ["O", 0.8908, 0.8437, 0.8443], ["Ti", 0.2736, 0.0868, 0.7533], ["O", 0.2029, 0.7625, 0.8453], ["Ti", 0.6626, 0.0285, 0.9329], ["O", 0.1762, 0.604, 0.9005], ["O", 0.9052, 0.9556, 0.7803], ["Sc", 0.3051, 0.2397, 0.8186], ["N", 0.6204, 0.1263, 0.9017], ["Sc", 0.5039, 0.9342, 0.759], ["N", 0.3166, 0.8288, 0.7912], ["O", 0.019, 0.7252, 0.7897], ["O", 0.145, 0.314, 0.9601], ["Sc", 0.9969, 0.3177, 0.9336], ["O", 0.6768, 0.8669, 0.9566], ["O", 0.4811, 0.0195, 0.6791], ["Sc", 0.0268, 0.5759, 0.8687], ["Sc", 0.3256, 0.3457, 0.7065], ["Sc", 0.3107, 0.3516, 0.9322], ["N", 0.2983, 0.9693, 0.9002], ["Ti", 0.6317, 0.4712, 0.9364], ["O", 0.522, 0.861, 0.9045], ["Ti", 0.5202, 0.1865, 0.7042], ["O", 0.6653, 0.3568, 0.9576], ["O", 0.8899, 0.1261, 0.8503], ["N", 0.6788, 0.3386, 0.6855], ["O", 0.1737, 0.4016, 0.7328], ["O", 0.8138, 0.171, 0.9575], ["Sc", 0.8255, 0.5425, 0.7903], ["Ti", 0.8099, 0.8261, 0.9391], ["Ti", 0.2698, 0.6595, 0.8202], ["O", 0.1636, 0.3272, 0.6791], ["O", 0.0291, 0.0019, 0.8911], ["Ti", 0.5395, 0.7151, 0.8814], ["O", 0.3949, 0.3812, 0.7849], ["Ti", 0.7958, 0.2124, 0.7554], ["O", 0.8944, 0.1759, 0.7919], ["O", 0.5888, 0.8222, 0.7363], ["O", 0.3051, 0.761, 0.7353], ["Ti", 0.3264, 0.0022, 0.9426], ["O", 0.4104, 0.6251, 0.7981], ["N", 0.6324, 0.107, 0.7889], ["O", 0.32, 0.6523, 0.9588], ["O", 0.8202, 0.0717, 0.9049], ["O", 0.176, 0.9872, 0.8392], ["N", 0.7734, 0.6549, 0.9545], ["O", 0.9121, 0.3699, 0.893], ["O", 0.151, 0.3403, 0.9029], ["Ti", 0.3, 0.478, 0.7667], ["O", 0.3122, 0.3715, 0.8527], ["Ti", 0.845, 0.9819, 0.6991], ["O", 0.4813, 0.4697, 0.9591], ["Ti", 0.1816, 0.6582, 0.9404], ["O", 0.3964, 0.6813, 0.8536], ["N", 0.1208, 0.4863, 0.8403], ["Ti", 0.4947, 0.4181, 0.8721], ["O", 0.7363, 0.4973, 0.7419], ["O", 0.4602, 0.2757, 0.7356], ["N", 0.1902, 0.827, 0.9565], ["O", 0.3745, 0.2046, 0.6814], ["O", 0.6437, 0.1243, 0.7312], ["Sc", 0.0097, 0.8895, 0.8058], ["Ti", 0.1558, 0.709, 0.7628], ["O", 0.9892, 0.4574, 0.6811], ["Ti", 0.465, 0.975, 0.8849], ["N", 0.168, 0.8436, 0.6828], ["Ti", 0.834, 0.4828, 0.7079], ["O", 0.8513, 0.8388, 0.7267], ["O", 0.8774, 0.1562, 0.6788], ["O", 0.0083, 0.6558, 0.73], ["O", 0.3088, 0.1481, 0.9581], ["N", 0.9109, 0.1354, 0.7344], ["O", 0.985, 0.9694, 0.6799], ["N", 0.4244, 0.5449, 0.8995], ["N", 0.1617, 0.556, 0.7814], ["O", 0.8687, 0.6493, 0.6827], ["Ti", 0.5789, 0.2172, 0.8139], ["O", 0.7215, 0.2122, 0.8405], ["Ti", 0.254, 0.4793, 0.8759], ["Ti", 0.1203, 0.9138, 0.8794], ["O", 0.6735, 0.8884, 0.8469], ["O", 0.1479, 0.3133, 0.7908], ["O", 0.387, 0.1121, 0.7971]]}, "definitions": "The barrier for holes is the channel's valence edge less the insulator's, and that for electrons is the insulator's conduction edge less the channel's. By our own rule, the glass's valence edge passes over one filled level for every 20 anions, which in oxides usually puts it 0.2 to 0.7 eV under the highest, and with nitrogen can put it further. Its conduction edge passes over up to as many empty levels that are spread over fewer than ten atoms.", "run_times": ["r²SCAN and HSE06 on the channel's crystal (4 atoms): 11 s on 16 vCPUs (Intel Xeon).", "melt, quench and vibrations of the glass with PET-MAD, 6 runs (109 atoms): 1,769 to 2,134 s each on 4 vCPUs (AMD EPYC).", "r²SCAN relaxation of the glass in the DFT code, 6 runs (109 atoms): 274 to 706 s each on 16 vCPUs (Intel Xeon).", "levels of the glass in the DFT code, once with HSE06 and twice with dielectric-dependent PBE0, 6 runs (109 atoms): 483 to 839 s each on 16 vCPUs (Intel Xeon).", "melt and quench of the insulator on the channel with PET-MAD, 10 runs (288 atoms): 1,456 to 1,763 s each on 16 vCPUs (AMD EPYC).", "r²SCAN relaxation of the stack in the DFT code, 10 runs (378 atoms): 336 to 962 s each on 16 vCPUs (AMD EPYC, Intel Xeon)."]}